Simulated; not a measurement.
{"series": "AlN with 2 Mg on cation sites and 1 X on cation sites, in a cell of 48 formula units, stress-free", "what_changes": "the element X", "about": "These values are gathered from the members' own records, and the series may have further members that aren't given here. A pair of members is compared in the methods that have both. The methods disagree on it if two put it in opposite orders, each by more than any stated margin, and it's otherwise too close to tell if one is within that margin. Signs are counted likewise. A percentage is null where the mean size is within the margin. Agreement between methods doesn't show that they're right.", "quantities": [{"quantity": "the rock salt phase's energy over the wurtzite phase's, in meV per formula unit", "methods_and_checks": ["DFT, from structures that the learned potential PET-MAD proposed. Each semilocal functional has its own relaxations, and any other method is a single point on those of r²SCAN+rVV10. Rock salt's cations are always quasi-random. The nearest checks against measurements follow, for r²SCAN+rVV10. The dopant's share past which rock salt is lower than wurtzite, against where it first appears in films: 33% off on 4 values (mark 25%). This missed our marks. It's 49% against 35 to 40% in AlScN, 37% against 58% in ZnMgO, and 19% against 30% in AlCrN."], "members": [{"member": "Ta", "r²SCAN+rVV10": 265.7, "r²SCAN": 307.6, "PBEsol": 177.2, "LDA": 161.7, "HSE06": 257.5}, {"member": "V", "r²SCAN+rVV10": 269.9, "r²SCAN": 311.6, "PBEsol": 181.0, "LDA": 164.2, "HSE06": 266.2}], "agreement": {"margin": 2.0, "all methods": {"on_each_member's_sign": {"agree": 2, "disagree": 0}, "on_each_pair's_order": {"agree": 1, "disagree": 0}}, "r²SCAN against r²SCAN+rVV10": {"on_each_member's_sign": {"agree": 2, "disagree": 0}, "on_each_pair's_order": {"agree": 1, "disagree": 0}, "mean_difference": 41.8, "mean_absolute_difference_as_percent_of_the_mean_size": 15.6, "mean_absolute_difference_in_changes_between_members_as_percent_of_their_mean_size": 4.8}, "PBEsol against r²SCAN+rVV10": {"on_each_member's_sign": {"agree": 2, "disagree": 0}, "on_each_pair's_order": {"agree": 1, "disagree": 0}, "mean_difference": -88.7, "mean_absolute_difference_as_percent_of_the_mean_size": 33.1, "mean_absolute_difference_in_changes_between_members_as_percent_of_their_mean_size": 9.5}, "LDA against r²SCAN+rVV10": {"on_each_member's_sign": {"agree": 2, "disagree": 0}, "on_each_pair's_order": {"agree": 1, "disagree": 0}, "mean_difference": -105.0, "mean_absolute_difference_as_percent_of_the_mean_size": 39.2, "mean_absolute_difference_in_changes_between_members_as_percent_of_their_mean_size": 40.5}, "HSE06 against r²SCAN+rVV10": {"on_each_member's_sign": {"agree": 2, "disagree": 0}, "on_each_pair's_order": {"agree": 1, "disagree": 0}, "mean_difference": -5.95, "mean_absolute_difference_as_percent_of_the_mean_size": 2.2, "mean_absolute_difference_in_changes_between_members_as_percent_of_their_mean_size": 107.1}}}, {"quantity": "the wurtzite phase's gap, in eV", "methods_and_checks": ["DFT, from structures that the learned potential PET-MAD proposed. Each semilocal functional has its own relaxations, and any other method is a single point on those of r²SCAN+rVV10. The gap counts a defect's level. The nearest checks against measurements follow. The HSE06 gap, against AlScN, AlBN, AlYN and ZnMgO films: 12% off on 13 values (mark 10%); the changes are 39% off; 7 of 8 go the right way. This missed our marks."], "members": [{"member": "Ta", "r²SCAN+rVV10": 3.44, "r²SCAN": 3.45, "PBEsol": 3.01, "LDA": 2.99, "HSE06": 4.35}, {"member": "V", "r²SCAN+rVV10": 1.82, "r²SCAN": 1.82, "PBEsol": 1.57, "LDA": 1.57, "HSE06": 2.82}], "agreement": {"margin": 0.03, "all methods": {"on_each_member's_sign": {"agree": 2, "disagree": 0}, "on_each_pair's_order": {"agree": 1, "disagree": 0}}, "r²SCAN against r²SCAN+rVV10": {"on_each_member's_sign": {"agree": 2, "disagree": 0}, "on_each_pair's_order": {"agree": 1, "disagree": 0}, "mean_difference": 0.005, "mean_absolute_difference_as_percent_of_the_mean_size": 0.2, "mean_absolute_difference_in_changes_between_members_as_percent_of_their_mean_size": 0.6}, "PBEsol against r²SCAN+rVV10": {"on_each_member's_sign": {"agree": 2, "disagree": 0}, "on_each_pair's_order": {"agree": 1, "disagree": 0}, "mean_difference": -0.34, "mean_absolute_difference_as_percent_of_the_mean_size": 12.9, "mean_absolute_difference_in_changes_between_members_as_percent_of_their_mean_size": 11.1}, "LDA against r²SCAN+rVV10": {"on_each_member's_sign": {"agree": 2, "disagree": 0}, "on_each_pair's_order": {"agree": 1, "disagree": 0}, "mean_difference": -0.35, "mean_absolute_difference_as_percent_of_the_mean_size": 13.3, "mean_absolute_difference_in_changes_between_members_as_percent_of_their_mean_size": 12.3}, "HSE06 against r²SCAN+rVV10": {"on_each_member's_sign": {"agree": 2, "disagree": 0}, "on_each_pair's_order": {"agree": 1, "disagree": 0}, "mean_difference": 0.955, "mean_absolute_difference_as_percent_of_the_mean_size": 36.3, "mean_absolute_difference_in_changes_between_members_as_percent_of_their_mean_size": 5.6}}}, {"quantity": "the barrier to uniform reversal by the layered hexagonal structure, in meV per formula unit", "methods_and_checks": ["DFT, from structures that the learned potential PET-MAD proposed. Each semilocal functional has its own relaxations, and any other method is a single point on those of r²SCAN+rVV10. A barrier is its top over the starting state, so it leaves out the larger climb from any lower structure on the way. Barriers have no measured values. The nearest checks against measurements follow, for r²SCAN+rVV10. The steepest slope of a uniform reversal's energy against its polarisation, in stress-free cells, against alloy films' coercive fields: 4.0 times as large on 9 values (mark 50%). This missed our marks. In clamped AlScN it's 6 times. Films switch by nuclei and moving walls. That slope's relative changes, against those of coercive fields: the changes are 39% off; 12 of 14 go the right way. This met our marks."], "members": [{"member": "Ta", "r²SCAN+rVV10": 193.5, "r²SCAN": 202.2, "PBEsol": 163.4, "LDA": 161.8, "HSE06": 191.1}, {"member": "V", "r²SCAN+rVV10": 194.8, "r²SCAN": 203.4, "PBEsol": 164.6, "LDA": 162.7, "HSE06": 194.3}], "agreement": {"margin": 2.0, "all methods": {"on_each_member's_sign": {"agree": 2, "disagree": 0}, "on_each_pair's_order": {"agree": 0, "disagree": 0, "too_close_to_tell": 1}}, "r²SCAN against r²SCAN+rVV10": {"on_each_member's_sign": {"agree": 2, "disagree": 0}, "on_each_pair's_order": {"agree": 0, "disagree": 0, "too_close_to_tell": 1}, "mean_difference": 8.65, "mean_absolute_difference_as_percent_of_the_mean_size": 4.5, "mean_absolute_difference_in_changes_between_members_as_percent_of_their_mean_size": null}, "PBEsol against r²SCAN+rVV10": {"on_each_member's_sign": {"agree": 2, "disagree": 0}, "on_each_pair's_order": {"agree": 0, "disagree": 0, "too_close_to_tell": 1}, "mean_difference": -30.2, "mean_absolute_difference_as_percent_of_the_mean_size": 15.5, "mean_absolute_difference_in_changes_between_members_as_percent_of_their_mean_size": null}, "LDA against r²SCAN+rVV10": {"on_each_member's_sign": {"agree": 2, "disagree": 0}, "on_each_pair's_order": {"agree": 0, "disagree": 0, "too_close_to_tell": 1}, "mean_difference": -31.9, "mean_absolute_difference_as_percent_of_the_mean_size": 16.4, "mean_absolute_difference_in_changes_between_members_as_percent_of_their_mean_size": null}, "HSE06 against r²SCAN+rVV10": {"on_each_member's_sign": {"agree": 2, "disagree": 0}, "on_each_pair's_order": {"agree": 0, "disagree": 0, "too_close_to_tell": 1}, "mean_difference": -1.45, "mean_absolute_difference_as_percent_of_the_mean_size": 0.7, "mean_absolute_difference_in_changes_between_members_as_percent_of_their_mean_size": null}}}, {"quantity": "the barrier on the lowest free path found, in meV per formula unit", "methods_and_checks": ["DFT, from structures that the learned potential PET-MAD proposed. Each semilocal functional has its own relaxations, and any other method is a single point on those of r²SCAN+rVV10. A barrier is its top over the starting state, so it leaves out the larger climb from any lower structure on the way. On a free path the rows of atoms needn't reverse in step, so its barrier depends on the cell's size. The main method is r²SCAN+rVV10. The other methods have only the saddle that is highest in the main one. Barriers have no measured values. The nearest checks against measurements follow, for r²SCAN+rVV10. The steepest slope of a uniform reversal's energy against its polarisation, in stress-free cells, against alloy films' coercive fields: 4.0 times as large on 9 values (mark 50%). This missed our marks. In clamped AlScN it's 6 times. Films switch by nuclei and moving walls. That slope's relative changes, against those of coercive fields: the changes are 39% off; 12 of 14 go the right way. This met our marks."], "members": [{"member": "Ta", "r²SCAN+rVV10": 88.7, "r²SCAN": 85.2, "PBEsol": 85.8, "LDA": 89.2, "HSE06": 85.5}, {"member": "V", "r²SCAN+rVV10": 87.9, "r²SCAN": 84.4, "PBEsol": 85.6, "LDA": 89.1, "HSE06": 84.8}], "agreement": {"margin": 2.0, "all methods": {"on_each_member's_sign": {"agree": 2, "disagree": 0}, "on_each_pair's_order": {"agree": 0, "disagree": 0, "too_close_to_tell": 1}}, "r²SCAN against r²SCAN+rVV10": {"on_each_member's_sign": {"agree": 2, "disagree": 0}, "on_each_pair's_order": {"agree": 0, "disagree": 0, "too_close_to_tell": 1}, "mean_difference": -3.5, "mean_absolute_difference_as_percent_of_the_mean_size": 4.0, "mean_absolute_difference_in_changes_between_members_as_percent_of_their_mean_size": null}, "PBEsol against r²SCAN+rVV10": {"on_each_member's_sign": {"agree": 2, "disagree": 0}, "on_each_pair's_order": {"agree": 0, "disagree": 0, "too_close_to_tell": 1}, "mean_difference": -2.6, "mean_absolute_difference_as_percent_of_the_mean_size": 2.9, "mean_absolute_difference_in_changes_between_members_as_percent_of_their_mean_size": null}, "LDA against r²SCAN+rVV10": {"on_each_member's_sign": {"agree": 2, "disagree": 0}, "on_each_pair's_order": {"agree": 0, "disagree": 0, "too_close_to_tell": 1}, "mean_difference": 0.85, "mean_absolute_difference_as_percent_of_the_mean_size": 1.0, "mean_absolute_difference_in_changes_between_members_as_percent_of_their_mean_size": null}, "HSE06 against r²SCAN+rVV10": {"on_each_member's_sign": {"agree": 2, "disagree": 0}, "on_each_pair's_order": {"agree": 0, "disagree": 0, "too_close_to_tell": 1}, "mean_difference": -3.15, "mean_absolute_difference_as_percent_of_the_mean_size": 3.6, "mean_absolute_difference_in_changes_between_members_as_percent_of_their_mean_size": null}}}, {"quantity": "the polarisation that reverses by the layered hexagonal structure, in μC/cm²", "methods_and_checks": ["DFT, from structures that the learned potential PET-MAD proposed. Each semilocal functional has its own relaxations, and any other method is a single point on those of r²SCAN+rVV10. The nearest checks against measurements follow, for r²SCAN+rVV10. The polarisation, against the remanent one of AlScN, AlBN, AlYN, AlGdN, GaScN and ZnMgO films: 7% off on 15 values (mark 10%); the changes are 37% off; 6 of 6 go the right way. This met our marks."], "members": [{"member": "Ta", "r²SCAN+rVV10": 132.5, "r²SCAN": 132.3, "PBEsol": 131.3, "LDA": 133.3}, {"member": "V", "r²SCAN+rVV10": 133.5, "r²SCAN": 133.3, "PBEsol": 132.3, "LDA": 134.4}], "agreement": {"margin": 0.3, "all methods": {"on_each_member's_sign": {"agree": 2, "disagree": 0}, "on_each_pair's_order": {"agree": 1, "disagree": 0}}, "r²SCAN against r²SCAN+rVV10": {"on_each_member's_sign": {"agree": 2, "disagree": 0}, "on_each_pair's_order": {"agree": 1, "disagree": 0}, "mean_difference": -0.2, "mean_absolute_difference_as_percent_of_the_mean_size": 0.2, "mean_absolute_difference_in_changes_between_members_as_percent_of_their_mean_size": 0.0}, "PBEsol against r²SCAN+rVV10": {"on_each_member's_sign": {"agree": 2, "disagree": 0}, "on_each_pair's_order": {"agree": 1, "disagree": 0}, "mean_difference": -1.2, "mean_absolute_difference_as_percent_of_the_mean_size": 0.9, "mean_absolute_difference_in_changes_between_members_as_percent_of_their_mean_size": 0.0}, "LDA against r²SCAN+rVV10": {"on_each_member's_sign": {"agree": 2, "disagree": 0}, "on_each_pair's_order": {"agree": 1, "disagree": 0}, "mean_difference": 0.85, "mean_absolute_difference_as_percent_of_the_mean_size": 0.6, "mean_absolute_difference_in_changes_between_members_as_percent_of_their_mean_size": 10.0}}}]}